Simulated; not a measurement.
{"molecule": "BCl2(OPh)", "what": "The cross section and rate for the ionisation of dichloro(phenoxy)borane by electrons, with its polarisability, in the gas", "formula": "C6H5BCl2O", "ligands": {"OPh": "phenoxo"}, "about": "Each species is calculated as one molecule in vacuum, in its lowest form found. Molecules are chosen to fill series, and some have never been made.", "series": ["The ions of MCl2(OPh), in the gas", "The ions of BCl2X, in the gas"], "method": {"structure": "The lowest form found of the neutral, a singlet, from starts that the learned potential OrbMol-v2 proposed. It was relaxed in ωB97X-D3(BJ), in PySCF.", "cross_section": "The binary-encounter-Bethe (BEB) model of Kim and Rudd (Phys. Rev. A 50, 3954), a formula with no fitted constant, on the binding and kinetic energies of Hartree–Fock orbitals from PySCF 2.15.1. Those are in def2-TZVP. The level with the largest share (99%) of the orbital that ωB97X-D3(BJ)'s ion lacks is moved to ωB97M-V's vertical ionisation energy, as is any that lies above that, and the others keep Hartree–Fock's energies, which are often too deep. The rates depend strongly on those levels, so they're rougher than the peak. It's the total over all the ions that a collision gives, but leaves out excitation followed by autoionisation. Orbitals of like energies are listed together. Atoms beyond Ne have that basis uncontracted, and SBKJC core potentials, after Huo and Kim (Chem. Phys. Lett. 319, 576). Ionisation from those cores is left out.", "on_G₀W₀'s_levels": "The same sum, on ωB97X-D3(BJ)'s orbitals in that basis, with their binding energies from PySCF's G₀W₀ (density-fitted, by analytic continuation), and with no level moved. Each estimates a band of the photoelectron spectrum, without spin–orbit coupling, though beyond about 20 eV a real band often breaks up into satellites. Levels that DFT puts deeper than 40 eV only keep DFT's energies, and are marked so. A level's make-up is Löwdin's, in the free atoms' orbitals.", "dipole_and_polarisability": "ωB97M-V without its VV10 term, in PySCF, with all electrons in x2c-TZVPPall and diffuse functions. The polarisability is the electronic part alone, from the dipole in small static fields."}, "checks_against_measurements": ["On 13 measured peak cross sections of main-group molecules (etchants, CO2 and halides of Si, Ga, Ge and Sn), BEB on Hartree–Fock's levels is off by a mean of 1.54 Å² (20.6%), and it misses the limits that were set beforehand (20% in values, 50% in their differences, and 85% of those with the right sign). Its mean signed error is -9.8%, and its largest is 3.71 Å². Its differences between related molecules are 38% off, and 10 of the 11 that are clearly not zero have the right sign. On those 13, BEB on G₀W₀'s levels is off by 22.7%, and misses the limits too. On 7 more (alcohols, oxides of nitrogen and C2H2), which are too few to judge, the two are off by 12.5% and 20.6%, or 16.1% and 19.5% with a rough value for SiMe4.", "The rates, and the cross sections away from the peak, aren't checked.", "On 240 measured photoelectron bands up to 20 eV, of 50 small closed-shell molecules with no metal (matched in order), G₀W₀ is off by a mean of 0.24 eV (1.6%) and at most 1.0 eV, which passes the limit of 3% that was set beforehand. On 58 measured first bands of closed shells, many with heavy atoms, G₀W₀ is off by a mean of 0.15 eV (1.3%) and at most 0.5 eV, which passes the limit of 3% that was set beforehand. Radicals' aren't checked.", "On 16 measured polarisabilities (of hydrides, halides, three metallocenes and OsO4), ωB97M-V is off by a mean of 0.31 Å³ (3.6%), which passes the limit of 6% that was set beforehand, as do its trends. It had no case like this one, so this counts as unchecked."], "vertical_ionisation_energy_eV": {"ωB97M-V": 9.23, "PBE0-D3(BJ)": 9.16, "r²SCAN-D4": 9.06, "B2GP-PLYP-D3(BJ)": 9.28, "CCSD(T)": 9.39}, "Hartree–Fock_orbitals_[binding_eV,kinetic_eV,electrons]": [[9.3, 32.3, 2, "moved to the ionisation energy"], [9.6, 28.1, 2], [12.3, 25.9, 2], [12.8, 24.2, 2], [13.2, 38.3, 2], [13.4, 25.6, 2], [13.9, 32.5, 4], [14.3, 36.3, 2], [14.9, 32.1, 2], [15.6, 44.7, 2], [16.4, 32.4, 2], [17.0, 34.2, 2], [17.4, 29.7, 2], [18.3, 41.7, 4], [19.0, 34.2, 2], [20.8, 41.8, 2], [23.2, 39.1, 2], [23.3, 46.5, 2], [28.0, 44.0, 4], [30.0, 15.9, 2], [31.0, 18.0, 2], [31.7, 39.4, 2], [39.0, 70.3, 2], [210.6, 296.8, 2], [306.4, 435.9, 12], [560.9, 794.3, 2]], "BEB_cross_section_Å²": {"10 eV": 0.181, "12 eV": 0.83, "15 eV": 2.52, "20 eV": 6.64, "30 eV": 13.1, "50 eV": 18.9, "70 eV": 20.3, "100 eV": 19.9, "200 eV": 15.9, "500 eV": 9.39, "1000 eV": 5.7}, "its_peak": {"eV": 77, "Å²": 20.3}, "BEB_rate_coefficient_for_Maxwellian_electrons_m³_per_s": {"kT = 2 eV": {"value": 4.7e-16, "with_the_methods'_highest_and_lowest_ionisation_energies": [4.5e-16, 4.9e-16]}, "kT = 3 eV": {"value": 3.7e-15, "with_the_methods'_highest_and_lowest_ionisation_energies": [3.6e-15, 3.8e-15]}, "kT = 5 eV": {"value": 2.4e-14, "with_the_methods'_highest_and_lowest_ionisation_energies": [2.4e-14, 2.5e-14]}, "kT = 10 eV": {"value": 1.3e-13, "with_the_methods'_highest_and_lowest_ionisation_energies": [1.3e-13, 1.3e-13]}}, "on_G₀W₀'s_levels": {"G₀W₀_levels_[binding_eV,kinetic_eV,electrons,make-up]": [[9.3, 35.9, 2, "88% C 2p"], [9.7, 30.2, 2, "98% C 2p"], [11.7, 26.7, 2, "97% Cl 3p"], [12.0, 32.3, 2, "75% Cl 3p"], [12.1, 36.7, 2, "58% Cl 3p, 21% O 2p"], [12.6, 26.7, 2, "89% Cl 3p"], [12.8, 40.9, 2, "47% C 2p, 22% O 2p"], [13.0, 34.9, 4, "59% C 2p"], [13.8, 29.7, 2, "42% C 2p, 42% Cl 3p"], [14.1, 39.3, 2, "28% O 2p, 25% C 2p"], [15.0, 33.2, 2, "71% C 2p, 24% H 1s"], [15.5, 34.8, 2, "55% C 2p, 27% H 1s"], [16.0, 31.6, 2, "50% Cl 3p"], [16.2, 41.4, 2, "71% C 2p"], [16.5, 38.3, 2, "25% O 2p, 25% Cl 3p"], [17.2, 34.4, 2, "42% C 2p, 20% H 1s"], [18.7, 39.6, 2, "47% C 2p"], [20.3, 39.7, 2, "52% C 2p, 29% C 2s"], [20.6, 48.1, 2, "32% C 2p, 29% O 2p"], [23.9, 45.1, 4, "56% C 2s, 26% C 2p"], [25.5, 16.1, 2, "77% Cl 3s, 21% B 2p"], [26.2, 21.4, 2, "62% Cl 3s"], [26.8, 37.3, 2, "56% C 2s"], [33.0, 70.6, 2, "61% O 2s"], [189.8, 296.4, 2, "99% B 1s", "DFT's"], [280.4, 435.4, 12, "99% C 1s", "DFT's"], [524.4, 793.7, 2, "100% O 1s", "DFT's"]], "BEB_cross_section_Å²": {"10 eV": 0.143, "12 eV": 0.781, "15 eV": 3.12, "20 eV": 8.08, "30 eV": 15.5, "50 eV": 21.7, "70 eV": 23.0, "100 eV": 22.4, "200 eV": 17.8, "500 eV": 10.4, "1000 eV": 6.3}, "its_peak": {"eV": 74, "Å²": 23.0}, "BEB_rate_coefficient_for_Maxwellian_electrons_m³_per_s": {"kT = 2 eV": 5.2e-16, "kT = 3 eV": 4.3e-15, "kT = 5 eV": 2.9e-14, "kT = 10 eV": 1.6e-13}, "agreement": "Its first level, at 9.33 eV, is 1% above ωB97M-V's vertical ionisation energy. Its peak is 13% above that on Hartree–Fock's levels, and its rate at kT = 3 eV is 17% above theirs."}, "in_ωB97M-V": {"dipole_moment_D": 2.23, "mean_polarisability_Å³": 16.8}, "atoms_in_ωB97X-D3(BJ)_Å": "B 0.000 0.000 0.000; Cl 1.291 0.968 -0.681; Cl 0.239 -0.805 1.541; C -2.369 -2.161 -0.660; C -3.498 -2.882 -0.269; C -4.495 -2.272 0.495; C -4.360 -0.935 0.874; C -3.235 -0.203 0.489; C -2.251 -0.829 -0.271; O -1.148 -0.093 -0.693; H -1.580 -2.618 -1.262; H -3.598 -3.929 -0.567; H -5.379 -2.840 0.796; H -5.137 -0.452 1.473; H -3.113 0.845 0.771", "run_times": ["ωB97X-D3(BJ) relaxations of a neutral species, with its vibrations, and its single points in four functionals and with spin–orbit coupling, and its ions at that structure, its Hartree–Fock orbitals and its dipole in small fields, in PySCF (15 atoms): 533 s on 8 vCPUs (AMD EPYC).", "ωB97X-D3(BJ) single points of a neutral and its cation, with the neutral's Hartree–Fock orbitals and G0W0 levels, in PySCF (15 atoms): 190 s on 8 vCPUs (Intel Xeon)."]}